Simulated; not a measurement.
{"formula": "CeSi", "space_group": "Pnma", "property": "relaxed structure and ground state", "method": {"name": "MS2", "program": "VASP 6.6.1", "in_general": "The crystal is relaxed with density functional theory in VASP, a plane-wave PAW code, using MS2, a meta-GGA functional, with spin. DFT starts from a learned potential's guess (PET-MAD or PET-OMat) where that lies near the starting structure, and from the starting structure too where the guess goes far. A few collinear magnetic orders are tried wherever a moment survives, and the relaxation keeps the starting symmetry unless such an order lowers it. All this is at 0 K, for perfectly ordered crystals, without zero-point energy, spin–orbit coupling, a Hubbard U or long-range dispersion forces. VASP gives the energies, forces and stresses, and our own optimiser moves the atoms and the cell, with the stress corrected for the finite cutoff. In our tests, runs on one structure settled in states up to 0.17 eV per atom apart, and volumes were up to 8% too small.", "caveats": ["In our tests on magnetic metals, MS2's runs in VASP on one structure settled in states up to 0.17 eV per atom apart."]}, "notes": ["Ce's 4f electrons are in the valence. Functionals often place such levels poorly, and we haven't tested MS2 on them."], "caution": "Some of these results are doubtful; see the notes after them.", "structure": {"cell": {"a": 8.244, "b": 3.904, "c": 5.909}, "sites": [["Ce", "4c", 0.178, 0.25, 0.1134], ["Si", "4c", 0.0359, 0.25, 0.6166]], "relaxed_in": "MS2", "starting_structure": "a measured one from the Crystallography Open Database", "before_relaxation": {"space_group": "Pnma", "cell": {"a": 8.3, "b": 3.955, "c": 5.952}, "sites": [["Ce", "4c", 0.1794, 0.25, 0.113], ["Si", "4c", 0.0336, 0.25, 0.6205]]}}, "values": {"volume_Å3_per_atom": 23.77, "density_g_per_cm3": 5.87, "formation_energy_eV_per_atom": -0.639, "band_gap_eV": 0.0, "magnetic_order": "antiferromagnetic", "net_spin_moment_μB_per_formula_unit": 0.0, "largest_atomic_spin_moment_μB": 0.95}, "measured": ["Measured at an unlisted temperature: a = 8.300 Å, b = 3.955 Å and c = 5.952 Å (Schobinger-Papamantellos and Buschow, Journal of Magnetism and Magnetic Materials 130, 242, 1994; COD 1528027). The relaxed volume is 2.7% smaller. In the measured cell, the relaxed fractional coordinates put every atom within 0.03 Å of its measured place."], "notes_on_the_results": {"notes": ["Relaxed CeSi: space group Pnma, 8 atoms in the primitive cell, 23.77 Å³ per atom, 5.87 g/cm³", "Neighbours: Ce has 7 Si at 3.06 to 3.25 Å and 8 Ce (4 at 3.74, 2 at 3.77 and 2 at 3.90 Å). Si has 2 Si at 2.46 Å (105° apart) and 7 Ce at 3.06 to 3.25 Å.", "Formation energy: −0.639 eV per atom, from fcc Ce (space group Fm-3m) and Si (space group Fd-3m).", "Magnetism: undecided, since the lowest states are too close to rank with confidence. One has a net moment of 1.3 μB per formula unit, and the results here are for another, which is antiferromagnetic, with no net moment. Spins are opposed in half of the Ce–Ce pairs at 3.74 Å and in half at 3.77 Å. The moments within atomic spheres, whose radii are about 0.4 of each atom's shortest bond and so grow with it, are Ce ±0.95 μB.", "This is the lowest state, but for one that is told of below, found from 13 collinear starts (one more did not converge). On the structure relaxed from parallel spins, rougher runs with fewer k-points give the states these energies in meV per Ce, by the share of Ce–Ce pairs that are opposed: this order (half at 3.74 Å, half at 3.78 Å, all at 4.42 Å, none at 5.92 Å and all at 5.96 Å), −75; half at 3.74 Å, half at 3.78 Å, all at 4.42 Å, all at 5.92 Å and none at 5.96 Å, −67; half at 3.74 Å, half at 3.78 Å, none at 4.42 Å, all at 5.92 Å and all at 5.96 Å, −66; all at 3.74 Å, none at 3.78 Å, all at 4.42 Å, none at 5.92 Å and all at 5.96 Å, −1.6; parallel, 0. With each relaxed and with the full k-points, this state lies 2.8 meV per Ce below parallel spins. The list leaves out further states, from +4.7 up.", "An earlier run with moments ended about 33 meV per atom below this state, in a state of the electrons that the final runs didn't find again. So the energy here is probably too high by about that, and the differences between the orders are in doubt and aren't counted as couplings.", "The list's differences are far larger than the final runs', so its states probably have other fillings of the orbitals, and those differences aren't couplings of the spins.", "Band gap (MS2): none, so it is a metal. The density of states at the Fermi level, averaged over about 0.1 eV, is 0.92 per eV per atom."], "on_the_method": {"caveats": ["An earlier run with moments ended about 33 meV per atom below this state, in a state of the electrons that the final runs didn't find again. So the energy here is probably too high by about that, and the differences between the orders are in doubt and aren't counted as couplings."]}}, "run_times": {"this_calculation": ["VASP, MS2 single point, 10 runs (8 atoms, light settings): from 3.5 min (120 k-points) to 2.0 h (128 k-points, spin-polarised) on 4 vCPUs (AMD EPYC), summing to 6.1 h.", "VASP, MS2 single point, 13 runs (spin-polarised): from 11 min (16 atoms, 72 k-points, light settings) to 2.9 h (16 atoms, 120 k-points) on 16 vCPUs, summing to 15 h.", "The learned potential PET-OMat, finite-difference Hessian to precondition DFT's relaxation, 4 runs: from 10 s to 11 s (both of those: 8 atoms) on 4 vCPUs, summing to 41 s.", "VASP, MS2 relaxation, 5 runs (spin-polarised): from 30 min (8 atoms, 108 k-points, 5 steps) to 3.2 h (16 atoms, 54 k-points, 11 steps) on 16 vCPUs (AMD EPYC), summing to 6.9 h.", "VASP, MS2 single point, with its SCF unconverged, 2 runs (8 atoms, 120 k-points, spin-polarised, light settings): 2.7 to 2.9 h each on 4 vCPUs (AMD EPYC).", "VASP, check of an input that wasn't run, unfinished: 4 s on 4 vCPUs (AMD EPYC).", "VASP, MS2 single point with band energies, 2 runs (16 atoms, 120 k-points, bands at 117 k-points, spin-polarised): 51 min to 3.9 h each on 32 vCPUs (AMD EPYC).", "Together these used 550 vCPU-hours."]}}